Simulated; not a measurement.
{"formula": "FeSbS", "space_group": "P2_1/c", "property": "spin–orbit splittings at the band edges", "method": {"name": "r²SCAN with spin–orbit coupling", "program": "dft", "known_error": "In our tests on 11 semiconductors with no atom heavier than tellurium, r²SCAN's split-off energies were typically 5% under the measured ones (in Carrier and Wei, arXiv:cond-mat/0403409), while its gaps are usually too narrow, and its spin splittings have had only one test against measurement (Sakano et al., arXiv:1205.3005)."}, "notes": ["The bands, and so the gap, were made self-consistent with spin–orbit coupling, with no atom moved.", "The crystal has an inversion, which with time reversal keeps every level twofold, so no band's spins are split.", "Coordinates of k are in the reciprocal axes of the conventional cell."], "caution": "The crystal's structure or ground state is in some doubt; see the notes after the results.", "structure": {"cell": {"a": 6.018, "b": 5.908, "c": 5.996, "beta": 112.19}, "sites": [["Fe", "4e", 0.1986, 0.0169, 0.1972], ["Sb", "4e", 0.3527, 0.6319, 0.1305], ["S", "4e", 0.1415, 0.137, 0.8288]], "relaxed_in": "r²SCAN", "starting_structure": "a measured one from the Crystallography Open Database"}, "values": {"r²SCAN_gap_without_the_coupling_eV": 0.84, "r²SCAN_gap_with_the_coupling_eV": 0.83, "valence_top_at": "near k = (0.47, 0, −0.33)", "conduction_bottom_at": "near k = (0.1, 0, 0.01)", "valence_spin_splitting_meV": 0, "valence_spin_splitting_coefficient_α_eV_Å": 0, "conduction_spin_splitting_meV": 0, "conduction_spin_splitting_coefficient_α_eV_Å": 0}, "ground_state": {"method": "r²SCAN", "program": "dft", "energy_above_hull_meV_per_atom": 114, "magnetic_order": "none"}, "notes_on_the_results": {"notes": ["Without the coupling, neither edge is a threefold level that lies clear of the other bands, so no split-off energy is given.", "The remaining notes are on the crystal's structure and ground state.", "Without spin–orbit coupling, a narrow gap in r²SCAN of a compound of Sb, Te, Hg or Tl can be too wide as well as too narrow."]}, "run_times": {"this_property": ["r²SCAN+SOC single point with band energies (12 atoms, 72 k-points, with a search for the band edges over many further k-points): 13 s on 16 vCPUs (AMD EPYC)."]}}